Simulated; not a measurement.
{"material": "amorphous La₂Si₂O₇", "defect": "Ni in place of Si", "method": "These results are calculated by density functional theory, in the hybrid HSE06 unless a key names another functional. The film is modelled by 6 periodic cells, with no surface, which were chosen from 8 for a low energy, a wide gap and few dangling bonds. First the learned potential PET-MAD-S 1.6 quenched them from the melt at about 70 K/ps, with springs to keep hot anions from pairing. r²SCAN then aged each by keeping whichever of over 100 local disturbances lowered it, and r²SCAN+rVV10 relaxed it to zero stress. Plain r²SCAN then relaxed its atoms once more. Each site is a random Si atom of a cell. The film only relaxes about the defect, and isn't melted or annealed with it, so an impurity that was there during growth may be bonded otherwise. Our plane-wave PAW DFT code relaxed each charge at fixed volume and spin, first in r²SCAN (500 eV) from distorted starts and from the neighbouring charges' structures, and then in HSE06 (450 eV) from the best of those, and at some sites also from the bond that two holes make in the cell with nothing added, at Γ. Spin–orbit coupling and zero-point motion are left out. Charged cells have Kumagai and Oba's correction, and vertical levels that of Gake et al., both in our own code, with the film's dielectric constants from perturbation theory in r²SCAN, at Γ in one to three of its cells. A carrier that is trapped away from the defect gets a point charge of its own, even in a neutral cell. Where such a neutral has one pair and no spin, the defect's point charge is shifted by the dipole of the ions' moves. With a distant carrier the correction is rough, and can be off by more than the error stated below.", "known_error": "In our tests, mostly on vacancies, H and main-group guests in oxides and nitrides, a site's thermodynamic level in HSE06 moved by 0.05 eV in VASP at the same structures (root mean square), by 0.2 in a cell four times as large, and by 0.2 with 60% more starts, which moved a mean of six sites by 0.1. Most hardly moved, and a few by 1 eV or more. Those starts moved HSE06's vertical levels by 0.4 eV, and formation energies in both HSE06 and r²SCAN by 0.2, apart from two sites in Si₃N₄. Where we compared them, HSE06's gaps of such cells lay from about 1.5 eV under measured ones (SiO₂ and AlN) to about 1 over (Nb₂O₅), so whether a level near an edge is in a real film's gap isn't settled.", "check_against_measurements": "In HSE06, eleven vertical levels in amorphous oxides were 0.9 eV from measured absorption, photoemission and detrapping energies (root mean square), which misses our bar of 0.6, though an absorption also has the attraction that these leave out. The error in a change was 1.2 eV, against 2.1 for predicting none. HSE06's thermodynamic levels in two silicate glasses failed against redox potentials in melts: under 80% of pairs were in order, and changes were worse than predicting none. A melt compensates each charge and these cells don't, and the errors follow the defect's charge, by about 1 eV for each unit.", "definitions": "A level is the Fermi level at which two relaxed charges are equal in energy, whatever barrier lies between them. A vertical level keeps the atoms of its first charge, and has no attraction between electron and hole. Each method's edges are its own highest filled and lowest empty levels of the same cell with nothing added. They can be tail states, and they and the film's own traps can lie on the miscoordinated atoms that a fast quench leaves. U is the level at which a charge gains an electron less that at which it loses one. It is given only at sites where every carrier is on or beside the defect, and the spin on the Ni changes in both steps with no bond between anions made or broken, so its mean needn't be the difference of the mean levels. A carrier counts as spread if under about half of it lies in a sphere of 15 atoms' volume. So small a cell can't hold a shallow, hydrogen-like state. A state with no unpaired electron is spin-restricted. Each method has its own state of each charge, which is the lowest that it found before any correction, except that one with a spread carrier has to be 0.7 eV lower to count, and one with a carrier trapped elsewhere 0.5 eV. Charges that weren't tried can be lower, as the film itself can trap further carriers. A bond is any contact within 0.45 Å of the covalent radii's sum that no third atom bridges at over 80°. But two cations, or two anions, that have two N or O neighbours in common count as bonded only if they share a filled orbital near the gap. Formation energies have the Fermi level at the method's own valence edge, and exchange atoms with fcc Ni and Si. They leave out what the glass itself gained, where undoing the defect shows a gain. If the Ni held all the change, its formal valence would be the charge plus 4. An atom's spin or share is that in its Voronoi cell. Where a state lists contacts between the film's cations, two that have an N or O neighbour in common appear only if they share a filled orbital near the gap. A real bond can be missing from that list.", "charges_tried": ["+1", "0", "−1", "−2", "−3"], "site": "5 of 6", "place_angstrom": [6.12, 2.6, 1.15], "bonds_of_the_Si_that_was_there_in_r2scan": "O at 1.59, O at 1.64, O at 1.65, O at 1.70 Å", "the_host_cells_atoms_by_number_of_bonds_in_r2scan": {"La": {"7": 4, "8": 13, "9": 3}, "O": {"2": 2, "3": 37, "4": 31}, "Si": {"4": 20}}, "structure_before_relaxing_made_from_the_r2scan_host": {"lattice_angstrom": [[11.786, 0.058, 0.11], [0.051, 11.281, -0.24], [0.107, -0.241, 11.636]], "positions_angstrom": {"La1": [4.78, 4.21, 3.66], "La2": [4.64, 8.33, 8.77], "La3": [4.33, 10.48, 3.99], "La4": [0.31, 7.92, 4.21], "La5": [5.18, 3.74, 9.41], "La6": [7.48, 11.22, 8.01], "La7": [5.59, -0.11, 11.48], "La8": [0.71, 4.44, 2.29], "La9": [8.58, 6.7, 8.09], "La10": [9.68, 0.58, 11.57], "La11": [11.52, 8.8, 8.54], "La12": [2.45, 5.19, 6.98], "La13": [11.77, 4.0, 9.86], "La14": [10.41, 7.96, 0.88], "La15": [6.3, 6.34, 0.72], "La16": [2.99, 0.35, 8.51], "La17": [12.07, 11.17, 2.31], "La18": [8.87, 5.41, 3.88], "La19": [8.49, 3.2, 6.7], "La20": [7.99, 10.57, 2.6], "O21": [4.79, 10.36, 1.65], "O22": [6.49, 4.02, 1.76], "O23": [2.78, 7.4, 10.29], "O24": [6.23, 8.9, 3.96], "O25": [8.56, 5.87, 1.37], "O26": [8.06, 9.65, 6.59], "O27": [0.55, 6.13, 5.84], "O28": [2.44, 9.76, 0.33], "O29": [11.92, 0.78, 7.49], "O30": [6.97, 8.13, 9.32], "O31": [4.5, 5.45, 10.89], "O32": [4.48, 1.74, 5.13], "O33": [2.77, 1.44, 0.52], "O34": [9.53, 3.14, 4.54], "O35": [11.97, 8.89, 2.26], "O36": [10.41, 8.49, 6.34], "O37": [2.8, 3.29, 2.46], "O38": [3.59, 2.59, 7.53], "O39": [2.21, 9.66, 9.34], "O40": [0.2, 4.15, 7.41], "O41": [1.77, 1.69, 9.85], "O42": [11.02, 6.5, 8.27], "O43": [6.56, 6.21, 3.85], "O44": [0.2, 0.73, 0.2], "O45": [4.75, 5.94, 8.18], "O46": [3.5, 8.15, 1.96], "O47": [9.35, 1.18, 7.39], "O48": [9.44, 8.17, 9.94], "O49": [12.16, 8.43, 10.85], "O50": [7.64, 8.42, 0.37], "O51": [4.57, 5.13, 5.78], "O52": [6.71, 3.13, 4.75], "O53": [9.6, 1.11, 2.65], "O54": [2.24, 4.91, 9.64], "O55": [4.41, 5.82, 2.05], "O56": [9.76, 5.34, 6.28], "O57": [11.77, 2.39, 3.24], "O58": [9.77, 10.25, 0.97], "O59": [2.67, 7.62, 7.2], "O60": [8.24, 7.52, 5.2], "O61": [10.84, 5.45, 0.23], "O62": [4.05, 9.81, 6.74], "O63": [7.81, 10.37, 10.43], "O64": [10.66, 1.94, 9.59], "O65": [0.79, 3.28, 0.23], "O66": [5.9, 7.36, 6.23], "O67": [2.18, 6.11, 0.66], "O68": [10.77, 6.39, 3.15], "O69": [6.58, 1.52, 6.77], "O70": [6.47, 0.42, 4.32], "O71": [4.89, 1.89, 2.09], "O72": [7.13, 4.95, 10.31], "O73": [6.96, 5.07, 7.14], "O74": [2.68, 8.84, 4.7], "O75": [7.47, 2.58, 9.24], "O76": [2.68, 0.6, 3.01], "O77": [1.42, 9.88, 6.72], "O78": [2.5, 3.5, 5.28], "O79": [9.9, 3.74, 2.1], "O80": [10.26, 10.76, 8.91], "O81": [7.21, 1.38, 1.05], "O82": [5.1, -0.34, 9.29], "O83": [2.03, 6.26, 3.23], "O84": [5.51, 2.39, 11.3], "O85": [0.24, 10.82, 4.57], "O86": [9.04, 3.42, 11.34], "O87": [2.29, 0.83, 6.03], "O88": [9.29, 4.47, 8.9], "O89": [9.38, 9.58, 4.1], "O90": [4.91, 8.66, 11.22], "Si91": [6.63, 7.56, 4.73], "Si92": [2.94, 5.83, 10.77], "Si93": [0.93, 11.26, 5.9], "Si94": [3.02, 6.6, 2.03], "Si95": [10.56, 0.88, 8.4], "Si96": [10.17, 2.49, 3.23], "Si97": [5.58, 5.83, 6.78], "Si98": [6.15, 1.7, 5.23], "Si99": [3.16, 2.26, 5.98], "Si100": [2.76, 8.93, 6.3], "Si101": [3.22, 1.8, 2.07], "Si102": [3.91, 9.25, 0.87], "Si103": [1.92, 8.78, 10.65], "Si104": [1.44, 1.59, 11.42], "Si105": [9.08, 8.95, 5.56], "Si106": [8.24, 3.81, 9.94], "Si107": [8.0, 8.72, 10.49], "Si108": [11.24, 5.53, 6.93], "Si109": [9.53, 4.71, 0.82], "Ni110": [6.12, 2.6, 1.15]}}, "gap_in_hse06_ev": 5.53, "gap_in_r2scan_ev": 4.51, "levels": [{"charges": "+1/0", "above_valence_edge_in_hse06_ev": 1.41, "below_conduction_edge_in_hse06_ev": 4.12, "above_valence_edge_in_r2scan_ev": 1.42, "notes_on_hse06": ["Here a carrier lies mainly on the film's atoms beyond the defect's first neighbours at charge +1 and 0, in a trap that the film has anyway or that the defect made."]}, {"charges": "0/−1", "above_valence_edge_in_hse06_ev": 1.88, "below_conduction_edge_in_hse06_ev": 3.65, "above_valence_edge_in_r2scan_ev": 0.57, "notes_on_hse06": ["Here a carrier lies mainly on the film's atoms beyond the defect's first neighbours at charge 0, in a trap that the film has anyway or that the defect made."]}, {"charges": "−1/−2", "above_valence_edge_in_hse06_ev": 1.72, "below_conduction_edge_in_hse06_ev": 3.81, "above_valence_edge_in_r2scan_ev": 1.51}, {"charges": "−2/−3", "above_valence_edge_in_hse06_ev": 3.76, "below_conduction_edge_in_hse06_ev": 1.77, "above_valence_edge_in_r2scan_ev": 3.05}, {"charges": "0/−2", "above_valence_edge_in_hse06_ev": 1.8, "below_conduction_edge_in_hse06_ev": 3.73, "above_valence_edge_in_r2scan_ev": 1.04, "notes_on_hse06": ["Here a carrier lies mainly on the film's atoms beyond the defect's first neighbours at charge 0, in a trap that the film has anyway or that the defect made."]}], "vertical_levels": [{"from_charge": "−1", "to_charge": "0", "above_valence_edge_in_hse06_ev": -0.34, "below_conduction_edge_in_hse06_ev": 5.87, "notes_on_hse06": ["Here it lies within the valence band."]}, {"from_charge": "−1", "to_charge": "−2", "above_valence_edge_in_hse06_ev": 3.2, "below_conduction_edge_in_hse06_ev": 2.33}, {"from_charge": "−2", "to_charge": "−1", "above_valence_edge_in_hse06_ev": 0.37, "below_conduction_edge_in_hse06_ev": 5.16}, {"from_charge": "−2", "to_charge": "−3", "above_valence_edge_in_hse06_ev": 5.7, "below_conduction_edge_in_hse06_ev": -0.17, "notes_on_hse06": ["Here it lies within the conduction band."]}, {"from_charge": "−3", "to_charge": "−2", "above_valence_edge_in_hse06_ev": 2.48, "below_conduction_edge_in_hse06_ev": 3.05}], "u_by_charge_in_hse06_ev": {"−2": 2.04}, "states_in_hse06": [{"charge": "+1", "unpaired_electrons": 3, "carriers": "some trapped elsewhere in the film", "lowest_of_the_charges_tried_at_fermi_levels": "below 1.41 eV", "formation_energy_in_r2scan_ev": 6.07, "correction_included_in_hse06_ev": 0.37, "bonds_of_the_added_Ni": "O at 1.77, O at 1.91, O at 1.98, O at 2.03 Å", "new_bonds_between_anions": ["O35–O58 at 1.46 Å"], "atoms_with_most_spin": [{"atom": "Ni110", "spin": 1.91}, {"atom": "O22", "spin": 0.78, "from_the_added_atom_angstrom": 1.8, "bonds": "Ni at 1.77, La at 2.61, La at 2.96, La at 3.17 Å"}, {"atom": "O81", "spin": 0.11, "from_the_added_atom_angstrom": 1.9, "bonds": "Ni at 1.91, La at 2.37, La at 2.45, La at 2.64 Å"}], "trapped_pairs": [{"what": "two holes, in a new bond", "mainly_on": [{"atom": "O35", "from_the_added_atom_angstrom": 7.0, "bonds": "O at 1.46, La at 2.38, La at 2.41, La at 2.45 Å"}, {"atom": "O58", "from_the_added_atom_angstrom": 5.8, "bonds": "O at 1.46, La at 2.48, La at 2.59, La at 2.92 Å"}]}], "other_minima": [{"uncorrected_energy_over_this_in_hse06_ev": 1.54, "unpaired_electrons": 3, "carriers": "on or beside the defect"}, {"uncorrected_energy_over_this_in_hse06_ev": 1.57, "unpaired_electrons": 5}, {"uncorrected_energy_over_this_in_hse06_ev": 1.58, "unpaired_electrons": 3, "carriers": "on or beside the defect"}, {"uncorrected_energy_over_this_in_hse06_ev": 1.85, "unpaired_electrons": 5}, {"uncorrected_energy_over_this_in_hse06_ev": 1.88, "unpaired_electrons": 5}, {"uncorrected_energy_over_this_in_hse06_ev": 1.97, "unpaired_electrons": 3}, {"uncorrected_energy_over_this_in_hse06_ev": 2.12, "unpaired_electrons": 3}, {"uncorrected_energy_over_this_in_hse06_ev": 2.36, "unpaired_electrons": 5, "carriers": "on or beside the defect"}, {"uncorrected_energy_over_this_in_hse06_ev": 2.37, "unpaired_electrons": 3, "carriers": "on or beside the defect"}], "unpaired_electrons_tried_in_either_method": [1, 3, 5], "starts": {"HSE06": 13, "r²SCAN": 45}, "largest_force_ev_per_angstrom": 0.039, "relaxed_positions_of_atoms_that_moved_over_0.15_angstrom": {"La1": [4.41, 4.26, 3.7], "La2": [4.79, 8.3, 9.17], "La3": [4.23, 10.31, 3.92], "La5": [4.78, 3.8, 9.34], "La6": [7.48, 11.01, 7.85], "La7": [5.76, 0.37, 11.55], "La9": [8.15, 6.37, 8.6], "La10": [9.52, 0.68, 11.41], "La11": [11.01, 8.73, 8.39], "La12": [2.43, 5.4, 6.91], "La13": [12.01, 3.7, 9.8], "La14": [10.56, 7.77, 0.76], "La16": [3.4, 0.45, 8.65], "La17": [12.3, 11.45, 2.4], "La18": [8.97, 5.5, 3.69], "La19": [8.41, 3.21, 6.35], "La20": [8.06, 10.57, 2.93], "O21": [4.6, 10.5, 1.46], "O22": [6.77, 4.04, 1.93], "O23": [2.62, 7.39, 10.16], "O24": [6.28, 9.02, 3.46], "O25": [8.71, 5.92, 1.02], "O26": [8.3, 8.58, 7.39], "O27": [0.51, 6.46, 6.07], "O28": [2.31, 9.59, 0.34], "O29": [11.55, 0.5, 7.34], "O30": [7.04, 7.65, 10.35], "O32": [4.23, 1.71, 5.29], "O33": [2.54, 1.25, 0.67], "O34": [9.05, 2.93, 4.08], "O35": [12.03, 9.07, 2.11], "O36": [10.48, 8.7, 5.98], "O38": [3.37, 2.85, 7.56], "O39": [2.69, 9.79, 9.45], "O40": [0.28, 4.36, 7.47], "O41": [1.64, 1.54, 9.85], "O42": [10.46, 6.43, 8.09], "O43": [6.81, 6.4, 3.28], "O44": [0.02, 0.58, 0.17], "O45": [5.66, 6.34, 8.04], "O46": [3.34, 8.31, 2.22], "O47": [9.12, 1.33, 7.41], "O48": [9.5, 8.09, 10.2], "O49": [12.14, 8.67, 10.53], "O50": [8.34, 8.9, 0.89], "O52": [6.35, 2.98, 4.45], "O53": [9.87, 1.0, 2.36], "O56": [10.05, 5.01, 5.84], "O57": [11.68, 2.52, 3.38], "O58": [10.71, 9.39, 2.63], "O59": [3.08, 7.68, 7.34], "O60": [8.34, 7.83, 4.7], "O61": [11.02, 5.4, 0.03], "O62": [4.07, 10.08, 6.53], "O63": [7.86, 10.27, 10.54], "O65": [0.7, 3.11, 0.25], "O66": [5.86, 7.47, 5.58], "O67": [2.19, 6.27, 0.7], "O68": [10.91, 6.43, 2.92], "O70": [6.21, 0.41, 4.28], "O71": [4.83, 1.97, 1.95], "O72": [6.91, 4.39, 10.42], "O73": [7.3, 5.37, 6.35], "O74": [2.65, 8.67, 4.85], "O75": [7.65, 1.75, 10.03], "O76": [2.71, 0.66, 3.16], "O77": [1.47, 9.82, 6.87], "O79": [10.0, 3.79, 1.94], "O80": [9.87, 10.77, 8.81], "O81": [7.39, 0.96, 1.48], "O82": [5.45, -0.77, 9.3], "O84": [4.65, 1.82, 10.1], "O85": [0.52, 10.68, 4.55], "O86": [9.23, 3.36, 11.21], "O87": [2.04, 1.01, 6.3], "O88": [8.67, 3.96, 8.66], "O89": [8.35, 10.32, 5.41], "O90": [4.81, 8.15, 11.57], "Si91": [6.73, 7.69, 4.22], "Si93": [0.93, 11.13, 6.01], "Si95": [10.33, 0.85, 8.32], "Si96": [10.12, 2.46, 3.0], "Si97": [5.84, 6.07, 6.44], "Si98": [5.86, 1.64, 5.26], "Si99": [2.94, 2.36, 6.07], "Si100": [2.88, 8.98, 6.42], "Si103": [1.92, 8.87, 10.5], "Si104": [1.31, 1.39, 11.41], "Si105": [8.89, 8.89, 5.88], "Si106": [8.07, 3.31, 10.01], "Si107": [8.15, 8.72, 10.91], "Si109": [9.68, 4.72, 0.61], "Ni110": [6.68, 2.38, 2.54]}}, {"charge": "0", "unpaired_electrons": 2, "carriers": "some trapped elsewhere in the film", "lowest_of_the_charges_tried_at_fermi_levels": "above 1.41 eV and below 1.80 eV", "formation_energy_in_r2scan_ev": 7.49, "correction_included_in_hse06_ev": 0.2, "bonds_of_the_added_Ni": "O at 1.90, O at 1.95, O at 1.99, O at 2.20 Å", "new_bonds_between_anions": ["O35–O58 at 1.46 Å"], "atoms_with_most_spin": [{"atom": "Ni110", "spin": 1.75}], "trapped_pairs": [{"what": "two holes, in a new bond", "mainly_on": [{"atom": "O35", "from_the_added_atom_angstrom": 6.9, "bonds": "O at 1.46, La at 2.38, La at 2.41, La at 2.44 Å"}, {"atom": "O58", "from_the_added_atom_angstrom": 5.7, "bonds": "O at 1.46, La at 2.49, La at 2.57, La at 2.82 Å"}]}], "other_minima": [{"uncorrected_energy_over_this_in_hse06_ev": 0.74, "unpaired_electrons": 2, "carriers": "on or beside the defect"}, {"uncorrected_energy_over_this_in_hse06_ev": 1.0, "unpaired_electrons": 4}, {"uncorrected_energy_over_this_in_hse06_ev": 1.17, "unpaired_electrons": 2, "carriers": "on or beside the defect"}, {"uncorrected_energy_over_this_in_hse06_ev": 1.21, "unpaired_electrons": 4, "carriers": "on or beside the defect"}, {"uncorrected_energy_over_this_in_hse06_ev": 1.31, "unpaired_electrons": 2, "carriers": "on or beside the defect"}], "unpaired_electrons_tried_in_either_method": [0, 2, 4], "starts": {"HSE06": 7, "r²SCAN": 54}, "largest_force_ev_per_angstrom": 0.039, "relaxed_positions_of_atoms_that_moved_over_0.15_angstrom": {"La2": [4.77, 8.37, 9.0], "La5": [4.75, 3.77, 9.39], "La6": [7.56, 11.0, 7.89], "La7": [5.74, 0.18, 11.55], "La9": [8.13, 6.31, 8.68], "La10": [9.5, 0.6, 11.45], "La11": [11.02, 8.64, 8.43], "La12": [2.45, 5.32, 6.84], "La13": [12.02, 3.71, 9.8], "La14": [10.54, 7.72, 0.79], "La15": [6.34, 5.93, 0.81], "La16": [3.4, 0.45, 8.66], "La17": [12.35, 11.42, 2.39], "La18": [8.91, 5.44, 3.7], "La19": [8.46, 3.18, 6.38], "La20": [8.12, 10.5, 2.96], "O21": [4.5, 10.59, 1.67], "O22": [6.64, 4.09, 2.05], "O24": [6.28, 9.03, 3.56], "O25": [8.75, 5.86, 1.09], "O26": [8.33, 8.5, 7.46], "O27": [0.51, 6.39, 6.04], "O28": [2.23, 9.71, 0.38], "O29": [11.7, 0.62, 7.41], "O30": [7.01, 7.55, 10.44], "O31": [4.5, 5.64, 10.88], "O32": [4.34, 1.66, 5.31], "O33": [2.52, 1.26, 0.74], "O34": [9.15, 2.91, 4.13], "O35": [12.0, 9.05, 2.13], "O36": [10.5, 8.66, 6.04], "O38": [3.4, 2.8, 7.54], "O39": [2.57, 9.82, 9.42], "O40": [0.29, 4.3, 7.45], "O42": [10.48, 6.36, 8.11], "O43": [6.75, 6.39, 3.41], "O44": [0.03, 0.63, 0.19], "O45": [5.62, 6.25, 8.08], "O47": [9.22, 1.31, 7.42], "O48": [9.48, 7.98, 10.22], "O49": [12.13, 8.6, 10.59], "O50": [8.38, 8.91, 0.9], "O52": [6.52, 2.95, 4.58], "O53": [9.89, 0.98, 2.39], "O56": [10.05, 4.98, 5.84], "O57": [11.75, 2.47, 3.37], "O58": [10.67, 9.35, 2.67], "O59": [2.98, 7.62, 7.29], "O60": [8.35, 7.8, 4.75], "O61": [10.98, 5.37, -0.01], "O62": [4.05, 9.97, 6.65], "O63": [7.86, 10.17, 10.47], "O66": [5.9, 7.48, 5.71], "O68": [10.87, 6.39, 2.95], "O70": [6.31, 0.38, 4.34], "O72": [6.9, 4.26, 10.38], "O73": [7.32, 5.34, 6.42], "O75": [7.73, 1.65, 10.0], "O76": [2.68, 0.75, 3.25], "O77": [1.4, 9.76, 6.82], "O79": [10.06, 3.75, 1.96], "O80": [9.99, 10.73, 8.82], "O81": [7.43, 0.78, 1.43], "O82": [5.47, -0.72, 9.19], "O84": [4.66, 1.79, 10.16], "O85": [0.43, 10.72, 4.56], "O86": [9.19, 3.29, 11.28], "O87": [2.15, 0.9, 6.24], "O88": [8.76, 3.92, 8.71], "O89": [8.37, 10.28, 5.5], "O90": [4.83, 8.97, 11.25], "Si91": [6.72, 7.7, 4.32], "Si93": [0.93, 11.13, 6.0], "Si96": [10.18, 2.43, 3.03], "Si97": [5.86, 6.02, 6.48], "Si98": [5.98, 1.62, 5.32], "Si99": [3.0, 2.3, 6.04], "Si102": [3.77, 9.43, 0.87], "Si103": [1.9, 8.91, 10.54], "Si104": [1.33, 1.44, 11.45], "Si105": [8.9, 8.84, 5.95], "Si106": [8.1, 3.22, 10.02], "Si107": [8.13, 8.63, 10.93], "Si109": [9.7, 4.65, 0.64], "Ni110": [6.75, 2.25, 2.51]}}, {"charge": "−1", "unpaired_electrons": 3, "carriers": "on or beside the defect", "formation_energy_in_r2scan_ev": 8.05, "correction_included_in_hse06_ev": 0.0, "bonds_of_the_added_Ni": "O at 1.74, O at 1.85, O at 1.97, O at 1.97 Å", "atoms_with_most_spin": [{"atom": "Ni110", "spin": 1.99}, {"atom": "O22", "spin": 0.61, "from_the_added_atom_angstrom": 1.7, "bonds": "Ni at 1.74, La at 2.62, La at 2.63 Å"}, {"atom": "O81", "spin": 0.17, "from_the_added_atom_angstrom": 1.8, "bonds": "Ni at 1.85, La at 2.35, La at 2.53, La at 2.53 Å"}], "other_minima": [{"uncorrected_energy_over_this_in_hse06_ev": 0.16, "unpaired_electrons": 3}, {"uncorrected_energy_over_this_in_hse06_ev": 0.33, "unpaired_electrons": 1}, {"uncorrected_energy_over_this_in_hse06_ev": 2.81, "unpaired_electrons": 3, "carriers": "some trapped elsewhere in the film"}, {"uncorrected_energy_over_this_in_hse06_ev": 3.41, "unpaired_electrons": 3, "carriers": "some trapped elsewhere in the film"}], "unpaired_electrons_tried_in_either_method": [1, 3], "starts": {"HSE06": 6, "r²SCAN": 42}, "largest_force_ev_per_angstrom": 0.017, "relaxed_positions_of_atoms_that_moved_over_0.15_angstrom": {"La1": [4.6, 4.29, 3.55], "La3": [4.23, 10.37, 3.82], "La5": [5.18, 3.69, 9.22], "La7": [5.54, 0.37, 11.53], "La9": [8.51, 6.48, 8.38], "La15": [6.3, 6.36, 0.55], "La16": [3.21, 0.48, 8.72], "La17": [11.88, 11.24, 2.44], "La18": [8.99, 5.58, 3.87], "La20": [7.83, 10.32, 2.44], "O21": [4.97, 10.28, 1.48], "O23": [2.84, 7.36, 10.15], "O24": [6.14, 8.76, 3.87], "O28": [2.78, 9.77, 0.03], "O30": [7.02, 7.99, 9.48], "O31": [4.47, 5.26, 10.84], "O32": [4.39, 1.62, 5.16], "O34": [9.38, 3.23, 4.48], "O36": [10.46, 8.61, 6.25], "O41": [1.56, 1.61, 9.87], "O43": [6.64, 6.11, 3.94], "O46": [3.34, 8.34, 2.05], "O47": [9.24, 1.21, 7.51], "O52": [6.53, 2.83, 4.24], "O55": [4.47, 6.04, 2.03], "O57": [11.74, 2.55, 3.37], "O64": [10.58, 1.87, 9.7], "O68": [10.87, 6.49, 3.1], "O69": [6.62, 1.63, 6.62], "O70": [6.34, 0.21, 4.3], "O71": [4.79, 1.79, 2.11], "O72": [7.25, 4.94, 10.2], "O75": [7.39, 2.37, 9.58], "O79": [9.96, 3.89, 2.12], "O81": [7.31, 1.06, 1.23], "O82": [5.22, -0.74, 9.42], "O84": [4.57, 1.8, 10.07], "O87": [2.21, 0.89, 6.18], "O88": [9.27, 4.19, 8.86], "O89": [9.27, 9.78, 4.13], "O90": [5.02, 7.98, 11.46], "Si98": [6.04, 1.55, 5.12], "Si102": [4.07, 9.12, 0.81], "Si103": [2.02, 8.77, 10.52], "Si106": [8.25, 3.66, 10.0], "Ni110": [6.65, 2.4, 2.32]}}, {"charge": "−2", "unpaired_electrons": 2, "carriers": "on or beside the defect", "lowest_of_the_charges_tried_at_fermi_levels": "above 1.80 eV and below 3.76 eV", "formation_energy_in_r2scan_ev": 9.57, "correction_included_in_hse06_ev": 0.24, "bonds_of_the_added_Ni": "O at 1.91, O at 1.91, O at 2.04, O at 2.11 Å", "atoms_with_most_spin": [{"atom": "Ni110", "spin": 1.75}], "other_minima": [{"uncorrected_energy_over_this_in_hse06_ev": 0.08, "unpaired_electrons": 2}], "unpaired_electrons_tried_in_either_method": [0, 2], "starts": {"HSE06": 2, "r²SCAN": 34}, "largest_force_ev_per_angstrom": 0.035, "relaxed_positions_of_atoms_that_moved_over_0.15_angstrom": {"La1": [4.79, 4.28, 3.46], "La3": [4.24, 10.39, 3.78], "La5": [5.19, 3.69, 9.2], "La7": [5.59, 0.42, 11.54], "La9": [8.5, 6.42, 8.38], "La13": [11.83, 3.86, 9.84], "La15": [6.31, 6.21, 0.63], "La16": [3.24, 0.48, 8.71], "La17": [11.89, 11.24, 2.41], "La18": [8.97, 5.58, 3.82], "La19": [8.48, 3.16, 6.54], "La20": [7.82, 10.31, 2.41], "O21": [5.03, 10.26, 1.44], "O22": [6.47, 4.18, 1.84], "O23": [2.84, 7.36, 10.13], "O25": [8.67, 5.97, 1.31], "O28": [2.84, 9.77, -0.02], "O30": [7.03, 7.98, 9.45], "O31": [4.45, 5.22, 10.84], "O34": [9.46, 3.26, 4.45], "O36": [10.48, 8.64, 6.24], "O39": [2.18, 9.65, 9.18], "O41": [1.58, 1.62, 9.86], "O43": [6.66, 6.15, 3.96], "O46": [3.34, 8.39, 2.03], "O47": [9.24, 1.24, 7.48], "O52": [6.65, 2.86, 4.38], "O53": [9.65, 1.27, 2.58], "O55": [4.44, 6.09, 2.07], "O57": [11.8, 2.55, 3.33], "O60": [8.3, 7.64, 5.11], "O67": [2.24, 6.25, 0.62], "O68": [10.85, 6.53, 3.09], "O70": [6.34, 0.24, 4.31], "O72": [7.26, 4.89, 10.18], "O73": [6.89, 4.92, 7.1], "O75": [7.41, 2.29, 9.67], "O79": [10.03, 3.91, 2.09], "O81": [7.38, 0.98, 1.18], "O82": [5.23, -0.76, 9.44], "O84": [4.58, 1.81, 10.04], "O87": [2.24, 0.87, 6.18], "O88": [9.24, 4.13, 8.81], "O89": [9.3, 9.78, 4.1], "O90": [5.04, 7.92, 11.46], "Si94": [3.01, 6.79, 2.02], "Si98": [6.05, 1.56, 5.15], "Si102": [4.12, 9.12, 0.78], "Si103": [2.04, 8.77, 10.5], "Si106": [8.26, 3.61, 10.0], "Ni110": [6.76, 2.36, 2.34]}}, {"charge": "−3", "unpaired_electrons": 1, "carriers": "on or beside the defect", "lowest_of_the_charges_tried_at_fermi_levels": "above 3.76 eV", "formation_energy_in_r2scan_ev": 12.62, "correction_included_in_hse06_ev": 0.71, "bonds_of_the_added_Ni": "O at 1.84, O at 1.90, O at 2.11 Å", "atoms_with_most_spin": [{"atom": "Ni110", "spin": 0.96}], "unpaired_electrons_tried_in_either_method": [1, 3], "starts": {"HSE06": 2, "r²SCAN": 26}, "largest_force_ev_per_angstrom": 0.008, "relaxed_positions_of_atoms_that_moved_over_0.15_angstrom": {"La1": [4.99, 4.18, 3.42], "La3": [4.25, 10.44, 3.85], "La5": [5.2, 3.69, 9.18], "La6": [7.36, 11.15, 8.07], "La7": [5.57, 0.36, 11.55], "La9": [8.47, 6.45, 8.34], "La13": [11.81, 3.84, 9.83], "La16": [3.25, 0.49, 8.69], "La17": [11.91, 11.23, 2.39], "La18": [8.93, 5.53, 3.78], "La19": [8.43, 3.15, 6.55], "La20": [7.86, 10.54, 2.51], "O21": [4.95, 10.29, 1.51], "O22": [6.59, 4.37, 1.83], "O25": [8.71, 6.01, 1.27], "O26": [8.11, 9.56, 6.73], "O28": [2.71, 9.76, 0.11], "O29": [11.75, 0.89, 7.39], "O30": [6.98, 7.92, 9.48], "O31": [4.45, 5.27, 10.81], "O36": [10.52, 8.61, 6.21], "O38": [3.52, 2.76, 7.47], "O41": [1.57, 1.61, 9.85], "O42": [10.86, 6.51, 8.23], "O45": [4.65, 5.92, 8.03], "O46": [3.35, 8.34, 2.09], "O47": [9.18, 1.18, 7.45], "O51": [4.54, 5.15, 5.6], "O52": [6.7, 2.99, 4.8], "O55": [4.45, 6.04, 2.07], "O60": [8.32, 7.65, 5.06], "O61": [10.94, 5.47, 0.1], "O63": [7.88, 10.3, 10.31], "O69": [6.37, 1.52, 6.89], "O70": [6.32, 0.32, 4.45], "O72": [7.25, 4.93, 10.18], "O73": [6.83, 4.92, 7.14], "O75": [7.41, 2.35, 9.59], "O78": [2.28, 3.51, 5.29], "O79": [10.0, 3.88, 2.08], "O81": [7.43, 0.86, 1.06], "O82": [5.2, -0.79, 9.44], "O84": [4.59, 1.79, 10.01], "O88": [9.25, 4.19, 8.82], "O89": [9.27, 9.9, 4.21], "O90": [4.99, 8.02, 11.46], "Si98": [6.0, 1.63, 5.31], "Si102": [4.05, 9.14, 0.84], "Si106": [8.26, 3.65, 9.98], "Ni110": [6.75, 2.57, 1.55]}}]}